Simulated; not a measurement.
{"formula": "BeSiN2", "space_group": "Pna2_1", "property": "band gap's change with temperature", "method": {"name": "the non-adiabatic theory of Allen, Heine and Cardona, with r²SCAN's electrons and harmonic phonons from displaced atoms in a supercell, and a learned potential's thermal expansion", "program": "VASP 6.6.1, with our DFT code for the Born charges, the electronic permittivity and the expansion's effect on the gap; UPET 0.3.1 for the learned potentials; phonopy 4.13.0 to test the phonons; and our own scripts for the force constants, the longest polar waves, Fröhlich's estimate and the expansion", "known_error": "In our tests on tetrahedral group IV, III–V and II–VI semiconductors, 12 slopes near 300 K were typically 12% off measurement, mostly too gentle, and 15 zero-point shifts 40% off (most against the values in Miglio et al., arXiv:2011.12765), mostly too large in size, but other crystals may err far more: in LiH the method missed nearly all of the gap's measured fall from 0 to 300 K."}, "notes": ["Each shift, and each change of the cell, is from the static crystal, whose atoms are at rest. A band edge's shift is positive upward in energy. The edges' wave vectors are the ground state's, and a real or warm crystal may order its valleys otherwise. Excitons, spin–orbit coupling and the phonons' anharmonicity are left out.", "The thermal expansion is by the quasi-harmonic approximation to first order, in the learned potential PET-OMAD, on a structure that the potential relaxed and DFT didn't. Its strains are put on the cell that is given, and DFT gives their effect on the gap.", "Such potentials' expansions are typically 10 to 20% off measurement, and sometimes far more, and they often err on which axis expands more.", "The phonons were calculated in one supercell, of 64 atoms and with one wave vector for its electrons, and interpolated to a mesh of 16×16×16, with a correction for longer polar waves.", "A broadening of the levels by 20 meV leaves the polar phonons' part of the slope unsure by about 20%, and usually too steep.", "The interpolation has the atoms' dipoles but not their quadrupoles, which overstates the piezoelectric coupling to sound, and can steepen the gap's fall by a few hundredths of a meV/K.", "Fröhlich's binding, αħω, is what the field of the polar phonons alone would give a carrier at its band edge, and is only for comparison. Its mass is the square of the mean of √m over directions and over the edge's bands, a polar phonon's energy from the edge.", "A band edge's k is in the reciprocal vectors of the cell that is given.", "The gap at 300 K is the ground state's gap plus the shift, so it has that gap's error.", "The remaining notes are on the crystal's structure and ground state.", "The gap in r²SCAN is typically 20 to 30% too narrow, by our tests."], "structure": {"cell": {"a": 4.971, "b": 5.741, "c": 4.673}, "sites": [["Be", "4a", 0.083, 0.1252, 0], ["Si", "4a", 0.0851, 0.625, -0.0003], ["N", "4a", 0.0847, 0.1281, 0.3795], ["N", "4a", 0.079, 0.6221, 0.374]], "relaxed_in": "r²SCAN", "starting_structure": "a measured one from the Crystallography Open Database"}, "values": {"slope_at_300_K_meV_per_K": -0.28, "zero_point_shift_meV": -446, "shift_at_300_K_meV": -478, "change_from_0_to_300_K_meV": -32, "band_gap_at_300_K_in_r²SCAN_eV": 5.32, "by_vibrations_at_a_fixed_lattice": {"slope_at_300_K_meV_per_K": -0.29, "zero_point_shift_meV": -455, "shift_at_300_K_meV": -488}, "by_thermal_expansion": {"slope_at_300_K_meV_per_K": 0.01, "zero_point_shift_meV": 9, "shift_at_300_K_meV": 10}, "valence_edge_at_a_fixed_lattice": {"at": "Γ", "slope_at_300_K_meV_per_K": 0.15, "zero_point_shift_meV": 245, "shift_at_300_K_meV": 262}, "conduction_edge_at_a_fixed_lattice": {"at": "a point near k = (0, 0.35, 0)", "slope_at_300_K_meV_per_K": -0.14, "zero_point_shift_meV": -210, "shift_at_300_K_meV": -225}, "frohlich_coupling": {"hole": 1.8, "electron": 0.85}, "frohlich_binding_meV": {"hole": 228, "electron": 108}, "frohlich_mass_m_e": {"hole": 2.2, "electron": 0.49}, "mean_electronic_permittivity": 4.3, "mean_static_permittivity": 8.5, "mean_polar_phonon_meV": 127, "mean_phonon_meV": 78, "rms_displacement_along_one_axis_pm": {"Be": {"0 K": 5.8, "300 K": 6.5}, "N": {"0 K": 4.6, "300 K": 5.3}, "Si": {"0 K": 3.7, "300 K": 4.7}}, "volume_change_in_a_learned_potential_percent": {"0 K": 1.11, "300 K": 1.23}, "axes_change_at_300_K_in_a_learned_potential_percent": {"a": 0.39, "b": 0.5, "c": 0.33}}, "ground_state": {"method": "r²SCAN", "program": "our DFT code", "energy_above_hull_meV_per_atom": 0, "band_gap_eV": 5.8, "magnetic_order": "none"}, "notes_on_the_results": {"notes": ["A second learned potential, PET-MAD, gives its own expansion, likewise of a structure that it relaxed, which moves the gap by +9 meV at 0 K and +10 meV at 300 K, with a slope of +0.008 meV/K.", "Halving that mesh moves the shifts at 0 and 300 K by 9 and 9 meV, and the slope by 0.01 meV/K.", "In VASP's runs for the vibrations, the gap between the wave vectors of the ground state's edges is 5.80 eV before any shift."]}, "run_times": {"this_property": ["Our DFT code, r²SCAN single point, 8 runs (16 atoms): from 6 s (72 k-points) to 26 s (300 k-points) on 4 vCPUs, summing to 1.9 min.", "Our DFT code, r²SCAN DFPT permittivity and Born charges with their ground state (16 atoms, 72 k-points, 288-point k-mesh for the field's response in a reduced basis): 30 s on 16 vCPUs (AMD EPYC).", "The learned potential PET-OMAD, relaxation, and quasi-harmonic phonons in supercells (16-atom unit cell): 3.1 min on 4 vCPUs (AMD EPYC).", "Our DFT code, r²SCAN single point with band energies, 8 runs (16 atoms, 72 k-points): from 7 s (bands at 1 k-point) to 22 s (bands at 74 k-points) on 4 vCPUs, summing to 2.1 min.", "The learned potential PET-MAD, relaxation, and quasi-harmonic phonons in supercells (16-atom unit cell): 4.2 min on 4 vCPUs (AMD EPYC)."]}}